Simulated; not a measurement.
{"formula": "NaCeP2Se6", "space_group": "P2_1/c", "property": "the gap in a hybrid made for molecules, with unscreened exchange at long range", "method": {"name": "a long-range corrected hybrid, starting from the crystal as relaxed in r²SCAN+rVV10", "program": "dft", "settings": {"hybrid": "LC-wPBE"}, "run_in": "LC-ωPBE", "as_run": ["The DFT code calculated the crystal as relaxed in r²SCAN+rVV10, with no atom moved and in its magnetic order, in LC-ωPBE, which has no exact exchange at short range and 100% at long range, on PBE."], "in_general": "CAM-B3LYP (Yanai et al., 2004) and LC-ωPBE (Vydrov and Scuseria, 2006) lack a crystal's screening. Spin–orbit coupling and zero-point motion are left out. Allowing for those, in our tests CAM-B3LYP's gaps were 1 to 3 eV too wide in semiconductors and main-group oxides, and LC-ωPBE's 4 to 5, reaching 5 and 7 with partly filled d shells. CAM-B3LYP was within about 1 eV in alkali halides and alkaline-earth fluorides. The DFT code gives the levels and the moments. Our own scripts find the band edges, taking levels between the k-mesh's points from a like hybrid of shorter range."}, "notes": ["The DFT code calculated the crystal as relaxed in r²SCAN+rVV10, with no atom moved and in its magnetic order, in LC-ωPBE, which has no exact exchange at short range and 100% at long range, on PBE."], "structure": {"cell": {"a": 12.112, "b": 7.681, "c": 11.686, "beta": 111.77}, "sites": [["Na", "4e", 0.1426, 0.1097, 0.3767], ["Ce", "4e", 0.3422, 0.6075, 0.5877], ["P", "4e", 0.1918, 0.6125, 0.2465], ["P", "4e", 0.3187, 0.0996, 0.7479], ["Se", "4e", 0.0833, 0.5015, 0.3392], ["Se", "4e", 0.1123, 0.7, 0.0557], ["Se", "4e", 0.2042, 0.2065, 0.1257], ["Se", "4e", 0.3079, 0.6785, 0.8525], ["Se", "4e", 0.4054, 0.1957, 0.9374], ["Se", "4e", 0.4488, 0.5261, 0.183]], "relaxed_in": "r²SCAN+rVV10", "starting_structure": "a measured one from the Crystallography Open Database"}, "values": {"band_gap_by_LC-ωPBE_in_eV": 7.77}, "notes_on_the_results": {"notes": ["Band gap (LC-ωPBE): 7.77 eV, direct, at Γ. Both edges belong to the majority spin. r²SCAN+rVV10's own gap is 0.98 eV, and direct, at the zone-boundary point k = (0.5, 0, 0). Here k is in the reciprocal axes of the conventional cell.", "Moments in LC-ωPBE: Ce 0.99 (1.00 before) μB, with a net moment of 1.00 μB per formula unit."]}, "run_times": {"this_calculation": ["LC-ωPBE single point, 2 runs (40 atoms, 9 k-points, spin-polarised): 39 to 52 min each on 32 vCPUs.", "The DFT code, double-range-separated hybrid single point with band energies, with its SCF unconverged, 2 runs (40 atoms, 9 k-points, bands at 3 k-points, spin-polarised): 4.8 to 8.1 min each on 32 vCPUs (AMD EPYC).", "PBEsol+U single point, with its SCF unconverged, 3 runs (40 atoms, 4 k-points, spin-polarised): 5.3 to 14 min each on 4 vCPUs, summing to 31 min.", "PBEsol+U single point (40 atoms, 4 k-points, spin-polarised): 8.1 min on 16 vCPUs (AMD EPYC).", "PBEsol+U single point (40 atoms, 4 k-points, spin-polarised): 3.1 min on 4 vCPUs (Intel Xeon).", "PBEsol+U search for the lowest filling of the orbitals (40 atoms, 4 k-points, spin-polarised, light settings): 9.4 min on 4 vCPUs (Intel Xeon).", "The DFT code, double-range-separated hybrid single point with band energies (40 atoms, 9 k-points, bands at 3 k-points, spin-polarised): 26 min on 32 vCPUs (Intel Xeon).", "Together these used 75 vCPU-hours."]}}